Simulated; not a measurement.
{"formula": "La2O3", "space_group": "P-3m1", "property": "point defect", "of": {"defect": "Mg on La's site"}, "method": {"name": "DD-RSH-CAM supercell at one k-point, with the atoms relaxed from where r²SCAN left them after a search in PBEsol, and corrected for its size, with r²SCAN's changes of energy in a larger supercell of 120 atoms", "program": "VASP 6.6.1, with our DFT code for the band gap and the permittivities, and pydefect 0.10.1 for the correction", "known_error": "Four deep acceptors' levels were 0.4 to 1.2 eV deeper than measured; those tests had no larger supercell and no relaxation in the hybrid."}, "notes": ["Charges from +3 to −1 were calculated, in a supercell of 60 atoms whose images lie 10.0 Å apart. There, at one mean-value k-point, away from Γ, VASP relaxed 20 defect structures with PBEsol, and then, with r²SCAN, the best at each charge that the defect held. A relaxation stops, often at its first step in the second functional, once it is predicted to gain under 4 meV more in the first or 8 meV in the second, and that gain is counted. One that runs out of steps may have up to 50 meV left. The size correction (after Kumagai and Oba) uses a static permittivity of 26 to 27 by axis.", "In our tests on nine oxides of Zn, Cd or main-group metals, DD-RSH-CAM's gap was always wider than the measured one, by 0.7 eV on average. So this gap may be too wide, and levels may lie nearer one edge or both than is given.", "The remaining notes are on the crystal's structure and ground state.", "The gap in r²SCAN is typically 20 to 30% too narrow, by our tests."], "caution": "Some of these results are doubtful; see the notes after them.", "structure": {"cell": {"a": 3.935, "c": 6.126}, "sites": [["La", "2d", "1/3", "2/3", 0.2461], ["O", "1a", 0, 0, 0], ["O", "2d", "1/3", "2/3", 0.6461]], "relaxed_in": "r²SCAN", "starting_structure": "a calculated one from the Materials Project"}, "values": {"host_band_gap_eV": 6.3, "stable_charges": [2, 1, -1], "further_charges_may_be_stable": true, "transition_levels": [{"charges": "+2/+1", "above_valence_band_eV": 1.59, "below_conduction_band_eV": 4.71}, {"charges": "+1/-1", "above_valence_band_eV": 2.14, "below_conduction_band_eV": 4.16}]}, "ground_state": {"method": "r²SCAN", "program": "our DFT code", "energy_above_hull_meV_per_atom": 0, "magnetic_order": "none"}, "notes_on_the_results": {"notes": ["VASP then relaxed the perfect cell and six of the defect's structures in DD-RSH-CAM, on the same lattice. The perfect cell's atoms moved by up to 0.01 Å, which gained 0.03 eV, and the defect's structures were given the same moves beforehand. The valence-band top is the perfect cell's highest level, moved by r²SCAN's step from its k-point to the true top. The gap of 6.30 eV is DD-RSH-CAM's by our DFT code on r²SCAN's structure, less the 0.02 eV by which relaxing narrowed it at the cell's k-point. DD-RSH-CAM's share of exact exchange falls from 100% at short range to 22% at long range, which is the inverse of the crystal's electronic permittivity, and is half way between at 0.3 Å.", "With r²SCAN, VASP also relaxed the states that are stable or nearly so in a larger supercell, of 120 atoms whose images lie 13.6 Å apart, and corrected them likewise. That changed their energies by +0.07 eV at +2, +0.08 eV at +1, +0.01 eV at 0 and +0.07 eV at −1. DD-RSH-CAM wasn't run in that cell, and its energies at those charges are given the same changes.", "As the Fermi level rises through the gap, the defect's charge goes from +2 to +1, then −1. (+2/+1) lies 1.59 eV above the valence-band top and 4.71 eV below the conduction-band bottom. (+1/−1) lies 2.14 eV above the valence-band top and 4.16 eV below the conduction-band bottom. It takes more than one electron at once (negative U), and there the charge 0 lies 0.28 eV higher.", "Counting from the valence-band top, the study from r²SCAN's energies, in HSE06's gap of 5.3 eV, has (+1/−1) at 1.20 eV. That puts (+1/−1) 4.09 eV below HSE06's conduction-band bottom.", "At a charge of −1, it has 4 O at 2.01 Å, where La had 7 O at 2.36 to 2.73 Å (of which 3 O are now 3.45 Å away), and lies 0.7 Å off the site. At a charge of +1, it has 4 O at 1.96 to 2.06 Å, where La had 7 O at 2.36 to 2.73 Å (of which 3 O are now 3.02 to 3.56 Å away), and lies 0.5 Å off the site, and one O atom has moved 1.8 Å off its site. At a charge of +2, with one unpaired electron and 87% of the atoms' spin on one O, it has 4 O at 1.96 to 2.05 Å, where La had 7 O at 2.36 to 2.73 Å (of which 3 O are now 3.01 to 3.42 Å away), and lies 0.5 Å off the site, and one O atom has moved 1.8 Å off its site.", "At a charge of +3 the run of a structure that isn't among the stable ones in r²SCAN didn't finish soundly, and is left out.", "The defect's own relaxation in DD-RSH-CAM gained 0.33 eV at +2, 0.08 eV at +1, 0.05 eV at 0 and 0.03 eV at −1.", "The following capture's numbers are only for information, and aren't settled, since one of its two states isn't counted as stable. At a charge of 0 the defect can capture an electron from the conduction-band bottom, which frees 4.44 eV. The atoms then move, by 3.7 amu^½ Å in mass-weighted distance, and give 1.25 eV to phonons, so the emission peaks at 3.19 eV. Of that relaxation, 0.35 eV is the correction for the cell's size, mostly for the ions' polarisation beyond it. The motion and its forces are only those within the cell. By the forces that set off that motion, the phonons' mean energy is 42 meV, and so the Huang–Rhys factor is 29. That makes the band 0.54 eV wide at half its height in the cold, and 0.66 eV at 300 K. The two states' parabolas cross 2.0 eV up, which is the classical barrier to capture without light. Any error in DD-RSH-CAM's gap passes into these energies. This capture is at the level (0/−1), 1.86 eV above the valence-band top and 4.44 eV below the conduction-band bottom. That isn't among the levels above, since the state at a charge of 0 misses being stable by 0.28 eV where it comes nearest. In that state, with one unpaired electron and 87% of the atoms' spin on one O, it has 4 O at 1.99 to 2.02 Å, where La had 7 O at 2.36 to 2.73 Å (of which 3 O are now 3.33 to 3.50 Å away), and lies 0.7 Å off the site.", "Much of the conduction-band bottom lies on La, whose 4f levels r²SCAN misplaces, so the defect's levels are less sure than usual.", "Places off the site weren't searched at a charge of −1, and so small an ion may lie lower at one. This Mg has no valence electron left to give once the defect's charge is −1, so at +1 the further holes are on the host's atoms, some of which may have formed a new bond. Only the nearest neighbours are listed, so longer bonds may be left out."]}, "run_times": {"this_property": ["Our DFT code, r²SCAN DFPT permittivity and Born charges with their ground state (5 atoms, 144 k-points, further k-points of its own for the field's response): 5 s on 16 vCPUs (Intel Xeon).", "Our DFT code, RPA@r²SCAN dielectric matrix at one q-point with its ground state (5 atoms, 9 k-points, 738 empty bands, 150 eV screening cutoff): 7 s on 4 vCPUs (AMD EPYC).", "Our DFT code, DD-RSH-CAM single point (5 atoms, 75 k-points): 6 s on 16 vCPUs (AMD EPYC).", "Our DFT code, DD-RSH-CAM's screened stand-in single point with band energies (5 atoms, 75 k-points, bands at 7 k-points): 91 s on 16 vCPUs (AMD EPYC).", "Our DFT code, r²SCAN single point (5 atoms, 144 k-points): 5 s on 4 vCPUs (AMD EPYC).", "Our DFT code, HSE06 single point with band energies (5 atoms, 75 k-points, bands at 7 k-points): 27 s on 16 vCPUs (AMD EPYC).", "Our DFT code, r²SCAN single point with band energies (5 atoms, 288 k-points, bands at 4 k-points): 5 s on 4 vCPUs (AMD EPYC).", "Our DFT code, r²SCAN DFPT Γ-point phonons, permittivity and Born charges with their ground state (5 atoms, 144 k-points, further k-points of its own for the field's response): 17 s on 4 vCPUs (AMD EPYC).", "pydefect, finite-size charge corrections, 36 runs: 2 to 5 s each on 4 vCPUs, summing to 77 s.", "Its runs, timed or not, include those on the perfect crystal, and the semilocal search for the defect's structures."]}}